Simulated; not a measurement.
{"formula": "MoSbOF9", "space_group": "P2_1/c", "property": "electronic permittivity and Born charges", "method": {"name": "HSE06 perturbation theory, with the ions held, on the structure from r²SCAN+rVV10", "program": "dft", "known_error": "In our tests of HSE06 on 19 crystals without moments, the electronic permittivity was typically 2% from the measured one, and at worst 35% too low."}, "notes": ["The indices and the reflectance, at normal incidence, hold well below the gap and above the vibrations, and the polarisability is by Clausius and Mossotti's relation. A single permittivity is a mean over directions, and the single index and the reflectance follow from the mean electronic permittivity. The principal indices are listed lowest first, and the birefringence is their spread.", "Tensors have x along a and y in the plane of a and b, and a Born tensor is that of the atom at its site's listed position, with a row for each direction of the field. An element's sites are numbered in the structure's order.", "The structure's stability wasn't tested in HSE06.", "The values leave out spin–orbit coupling.", "The remaining notes are on the crystal's structure and ground state.", "In a wide-gap oxide of Ti, V, Nb, Ta, Mo or W, the gap in r²SCAN+rVV10 is typically 0 to 15% below the measured edge of absorption, by our tests."], "values": {"electronic_permittivity": 2.18, "refractive_index": 1.48, "principal_refractive_indices": [1.468, 1.482, 1.485], "birefringence": 0.017, "reflectance_below_the_gap": 0.037, "electronic_polarisability_Å3_per_formula_unit": 11.5, "electronic_permittivity_tensor": [[2.17, 0, 0.02], [0, 2.2, 0], [0.02, 0, 2.18]], "born_charges_e": [{"site": "Mo", "mean": 4.5, "tensor": [[4.26, 0.18, -0.17], [0.04, 4.8, -0.1], [-0.15, 0.01, 4.45]]}, {"site": "Sb", "mean": 4.29, "tensor": [[4.45, -0.47, 0.33], [-0.56, 4.43, -0.08], [0.24, -0.02, 3.99]]}, {"site": "O", "mean": -0.72, "tensor": [[-0.91, -0.3, -0.45], [-0.33, -0.58, -0.31], [-0.46, -0.28, -0.68]]}, {"site": "F1", "mean": -0.81, "tensor": [[-0.47, 0.35, 0.14], [0.37, -1.51, -0.25], [0.16, -0.31, -0.45]]}, {"site": "F2", "mean": -0.83, "tensor": [[-0.9, 0.19, 0.52], [0.25, -0.59, -0.32], [0.58, -0.28, -0.99]]}, {"site": "F3", "mean": -0.82, "tensor": [[-0.43, 0.02, 0.23], [-0.01, -0.6, -0.36], [0.17, -0.45, -1.43]]}, {"site": "F4", "mean": -1.23, "tensor": [[-1.39, 1.03, -0.13], [1.05, -1.77, 0.09], [-0.11, 0.09, -0.53]]}, {"site": "F5", "mean": -0.83, "tensor": [[-0.89, 0.23, -0.06], [0.23, -0.89, 0.06], [-0.04, 0.09, -0.7]]}, {"site": "F6", "mean": -0.83, "tensor": [[-0.68, -0.03, 0.08], [0.01, -0.65, 0.01], [0.12, 0, -1.16]]}, {"site": "F7", "mean": -1.13, "tensor": [[-1.5, 0.64, -0.49], [0.7, -1.1, 0.3], [-0.49, 0.29, -0.79]]}, {"site": "F8", "mean": -0.8, "tensor": [[-0.85, 0.22, -0.05], [0.2, -0.91, 0.06], [-0.09, 0.09, -0.64]]}, {"site": "F9", "mean": -0.8, "tensor": [[-0.69, 0.03, 0.04], [0.02, -0.63, 0.02], [0.06, 0.05, -1.06]]}]}, "structure": {"cell": {"a": 7.143, "b": 10.259, "c": 11.451, "beta": 126.07}, "sites": [["Mo", "4e", 0.0021, 0.1828, 0.1536], ["Sb", "4e", 0.4014, 0.0181, 0.6844], ["O", "4e", 0.2589, 0.7467, 0.4417], ["F", "4e", 0.0498, 0.5199, 0.3125], ["F", "4e", 0.0346, 0.1377, 0.0123], ["F", "4e", 0.1308, 0.2531, 0.3311], ["F", "4e", 0.1662, 0.1502, 0.6461], ["F", "4e", 0.1869, 0.6109, 0.145], ["F", "4e", 0.2806, 0.0227, 0.489], ["F", "4e", 0.3763, 0.1128, 0.2815], ["F", "4e", 0.3963, 0.6541, 0.7766], ["F", "4e", 0.4835, 0.5154, 0.6207]], "relaxed_in": "r²SCAN+rVV10", "starting_structure": "a measured one from the Crystallography Open Database"}, "ground_state": {"method": "r²SCAN+rVV10", "program": "dft", "energy_above_hull_meV_per_atom": 0, "magnetic_order": "none"}, "notes_on_the_results": {"notes": ["The remaining notes are on the crystal's structure and ground state.", "Its volume ends 9% smaller than in the measured structure from which it began. The calculation leaves out thermal and zero-point expansion."]}, "run_times": {"this_property": ["HSE06 single point (48 atoms, 4 k-points): 35 s on 16 vCPUs (Intel Xeon).", "HSE06 DFPT permittivity and Born charges with their ground state (48 atoms, 4 k-points, further k-points of its own for the field's response): 3.5 min on 16 vCPUs (Intel Xeon).", "Together these used 66 vCPU-minutes."]}}